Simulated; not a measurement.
{"formula": "K3ThF8", "space_group": "Pm-3m", "property": "relaxed structure and formation energy", "method": {"name": "r²SCAN", "program": "our DFT code", "known_error": "On oxides and halides in our tests, it missed measured formation enthalpies by 0.07 eV per atom and volumes by 1% on average. Its competing phases and elements may have used any of our builds. Put on one zero, their energies agreed within 0.13 meV per atom in nine of ten, but about one magnetic run in fifty ended in another state."}, "notes": ["A learned potential took the relaxation's first steps, and DFT finished it. No distortion of lower symmetry was looked for, except any that an order of spins or orbitals brings, so the crystal may be unstable against one.", "The values with spin–orbit coupling rest on a further run, with no atom moved and the spins started along c. All the others leave it out. In our tests on ThN and ThTe, the coupling raised the formation energy by 0.01 eV per atom in our DFT code, but by 0.06 and 0.03 in VASP.", "The hull is built from a list of measured and predicted phases of these elements, in the same method. Most of those were relaxed by a learned potential and then loosely by DFT, which in a few left the potential's cell as it was.", "In our tests the cohesive energies of Th to Cm missed by up to 1 eV per atom.", "The states at the Fermi level are averaged over about 0.1 eV.", "The formation energy is relative to bcc K, fcc Th and F₂ molecules.", "Our list of phases has no other structure of this formula, so none was compared.", "Thorium has no stable isotope, so this crystal is radioactive.", "r²SCAN can give a metal moments that are too large, or that the real one lacks, and can choose the wrong order."], "caution": "Some of these results are doubtful; see the notes after them.", "structure": {"cell": {"a": 6.006}, "sites": [["K", "3c", 0, 0.5, 0.5], ["Th", "1a", 0, 0, 0], ["F", "8g", 0.2243, 0.2243, 0.2243]], "relaxed_in": "r²SCAN", "before_relaxation": {"source": "a calculated one from the Alexandria database", "space_group": "Pm-3m", "cell": {"a": 6.101}, "sites": [["K", "3c", 0, 0.5, 0.5], ["Th", "1a", 0, 0, 0], ["F", "8g", 0.2223, 0.2223, 0.2223]]}}, "values": {"formation_energy_eV_per_atom": -3.363, "energy_above_hull_meV_per_atom": 69, "cohesive_energy_eV_per_atom": 4.66, "band_gap_eV": 0.0, "states_at_fermi_level_per_eV_per_atom": 0.86, "unenhanced_sommerfeld_coefficient_mJ_per_K2_per_mol_of_atoms": 2.03, "density_g_per_cm3": 3.84, "volume_Å3_per_atom": 18.05, "magnetic_order": "ferromagnetic", "kind_of_order_is_decided_in_this_method": false, "net_moment_μB_per_formula_unit": 1.0, "formation_energy_with_spin_orbit_eV_per_atom": -3.364, "band_gap_with_spin_orbit_eV": 0.0, "states_at_fermi_level_with_spin_orbit_per_eV_per_atom": 1.21, "dimensions_of_bonding": 3, "is_polar": false, "nearest_neighbours_Å": {"Th–F": 2.33, "K–F": 2.7}, "neighbours": {"K": "8 F at 2.70 Å [KF₈ cube]", "Th": "8 F at 2.33 Å [ThF₈ cube]", "F": "1 Th at 2.33 Å and 3 K at 2.70 Å"}, "lowest_mixture_of_other_formulas": [{"formula": "K2ThF6", "space_group": "P-62m", "share_of_atoms": 0.75, "formation_energy_eV_per_atom": -3.894, "structure_is_from": "the Materials Project"}, {"formula": "KF2", "space_group": "I4/mmm", "share_of_atoms": 0.25, "formation_energy_eV_per_atom": -2.048, "structure_is_from": "our own calculations"}], "energy_above_that_mixture_meV_per_atom": 69}, "notes_on_the_results": {"notes": ["A rougher run with slight opposed spins ended close enough in energy to parallel spins that those may not be the lowest, so the kind of order isn't decided.", "Its Fermi level lies about 0.1 eV below a gap of about 7.7 eV, with 1 hole between them for every 12 atoms. The crystal's carriers and moments are those of holes in its anions' p bands. A functional without exact exchange spreads such holes too far, and so can a hybrid on the same symmetric structure. A real crystal would probably trap them, on single anions or in bonds between two, and not be a magnetic metal.", "Spin–orbit coupling's change in the states at the Fermi level is so large that it may come from a sharp peak in the density of states, and is then unreliable."]}, "run_times": {"relaxation_and_ground_state": ["The learned potential PET-MAD, first guess at the structure, which DFT may not use (12 atoms): 7 s on 4 vCPUs (AMD EPYC).", "Our DFT code, r²SCAN single point, 11 runs: from 8 s (12 atoms, 5×5×5 k-mesh, light settings) to 30 s (24 atoms, 4×4×4 k-mesh, spin-polarised, light settings) on 4 vCPUs (Intel Xeon), summing to 3.5 min.", "Our DFT code, r²SCAN relaxation (12 atoms, 256 k-points, spin-polarised, 5 steps): 11 s on 16 vCPUs (Intel Xeon).", "Our DFT code, r²SCAN single point (12 atoms, 5×5×5 k-mesh, spin-polarised, light settings): 11 s on 4 vCPUs (Intel Xeon).", "Our DFT code, r²SCAN single point with band energies (12 atoms, 500 k-points, bands at 72 k-points, spin-polarised): 22 s on 16 vCPUs (Intel Xeon).", "Our DFT code, r²SCAN single point with band energies (12 atoms, 500 k-points, bands at 3 k-points, spin-polarised): 21 s on 4 vCPUs (Intel Xeon).", "Our DFT code, r²SCAN single point with density of states (12 atoms, 5×5×5 k-mesh, 10×10×10 k-mesh for the density of states, spin-polarised): 13 s on 16 vCPUs (Intel Xeon).", "Our DFT code, r²SCAN+SOC single point with density of states (12 atoms, 5×5×5 k-mesh, 10×10×10 k-mesh for the density of states): 57 s on 16 vCPUs (Intel Xeon).", "Together these used 44 vCPU-minutes."]}}